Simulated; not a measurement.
{"material": "amorphous SiO₂/largely crystalline HfO₂ with an oxide layer of 50% Ta and 50% Y, at 3.6×10¹⁴ cations/cm²", "family": "thinner and thicker dipole layers between amorphous silica and largely crystalline hafnia", "design": {"dopant": "Y", "codopant": "Ta", "share": 50, "cations": 4}, "added_cations_1e14_per_cm2": {"Ta": 1.81, "Y": 1.81}, "method": "Learned potentials made this structure. NEP89 quenched the two films, and PET-MAD relaxed them, and then, with every mass set to 25 u, melted the middle of the stack at 5000 K, held it at 3200 K for 4.5 ps, cooled it to 1400 K in 9 ps and then to 100 K, and relaxed it. r²SCAN at 500 eV (PAW, Γ point, dipole correction) then relaxed it for up to 12 steps, towards 0.12 eV/Å. Atoms tagged 0 stayed where the potentials put them, and those tagged 2 moved as one body. The undoped stacks' and crystalline oxides' values were calculated beforehand in the DFT code, with the same PAW files. A threshold shift is the vacuum step of a blank, which is the same stack with a layer of HfO₂, less this stack's. The blank's layer has as many cations as this one. What HSE06 adds to the blank is taken from a blank with eight. No cell was tested for whether bonds still join the silica to the hafnia.", "check_against_measurements": "At this dose the method failed its check. With La, Al and Y, mean shifts from the blank were 0.165 V off, where predicting no shift gives 0.166, though the three came out in the measured order. From the stack with no layer, which wasn't the check's zero, they were 0.05 V off. The measured values were interpolated or scaled from other doses, and the other elements and quantities are unchecked at this one. Measured with Ta alone, in other stacks: about +0.1 V from a cap of unknown dose (Sato et al., VLSI Symposium 2008). Measured with Y alone, in other stacks: −0.14 V for 0.1 nm of its oxide, and −0.22 V for 0.7 nm (Zheng et al., IEEE Transactions on Electron Devices, 2022).", "limits": "There is no silicon channel, gate metal or fixed charge, and the layer was put at the interface by hand. The potentials have no explicit long-range electrostatics. PET-MAD's energies favour large dipoles more than r²SCAN's do, so it probably exaggerates differences between layers. The slab's free faces can set its gap. The melt's height is fixed by an assumed volume for each oxide, which the added thickness mostly repeats.", "note": "This is one small glass. Its step scatters from glass to glass by 0.6 to 1.2 V, depending on the layer, so only the mean of many is a prediction. A state's shares are as the DFT code divides it among the atoms, and another division would give other shares.", "zero_of_the_shifts": "The blank only adds HfO₂ to HfO₂, which should shift nothing, yet its vacuum step lies 0.21 ± 0.05 V from that of the stack with no layer, for an unknown cause. So the zero of these shifts is unsure by about that much, and those from the blank were mostly more negative than the measured ones. This layer's mean shift is negative from the blank and positive from the stack with no layer, so the calculation doesn't show which way it moves a threshold.", "threshold_shift_of_all_cells_V": {"mean": -0.13, "standard_error": 0.082, "cells": 127, "mean_from_the_stack_with_no_layer": 0.084}, "r2SCAN": {"vacuum_step_hafnia_less_silica_eV": -2.353, "slab_gap_eV": 3.904, "highest_filled_state_shares": {"O": 0.95, "Si": 0.03, "Hf": 0.01, "Ta": 0.0, "Y": 0.0}, "lowest_empty_state_shares": {"O": 0.36, "Si": 0.0, "Hf": 0.63, "Ta": 0.0, "Y": 0.0}, "threshold_shift_V": -0.018, "largest_force_left_eV_per_angstrom": 0.086, "dopants": {"Ta": {"effective_coordination_number": 5.26, "oxygen_bond_angstrom": 1.949, "share_of_its_oxygens_on_Si": 0.55, "share_of_its_oxygens_on_Hf": 0.45}, "Y": {"effective_coordination_number": 4.37, "oxygen_bond_angstrom": 2.218, "share_of_its_oxygens_on_Si": 0.67, "share_of_its_oxygens_on_Hf": 0.33}}, "Si_O_Si_bridges": 42, "oxygens_on_one_Si": 12, "O_O_bonds": 0}, "structure_from_the_learned_potentials": {"cell_angstrom": [10.5, 10.5, 29.0], "elements": "O O Si O Si Si Si O O O O Si O O O O O O O Si O Si O Si O Si Si O O Si O Si O O O O O Si O O Si O Si Si O O Si O O O O Si Si O O O Si O Si O O O O O O O O Si O Si Si O O O O O Hf O O Hf Hf Hf O O Hf O O O O O Hf O O Hf Hf Hf Hf O O O O O Hf O Hf O O O Hf O O O O O O O Hf Hf Hf Hf Hf O Hf Hf O O O O O O Hf O O Hf O O O Hf O O Hf O O O Ta O O O O Y O Y O O Ta O", "tags": "101011100100100101101010100100100100001110111010000001001110011101100010112121111111211222211212121111211221211222221111112121111111211112211111111111111111", "positions_angstrom": [[3.429, 1.259, 10.27], [4.858, 1.587, 7.915], [4.944, 6.823, 9.797], [4.294, 5.002, 6.993], [1.038, 1.048, 13.426], [3.791, 0.922, 11.817], [4.097, 5.769, 12.423], [9.667, 4.363, 6.398], [8.791, 8.791, 8.541], [2.551, 1.122, 12.87], [9.619, 6.216, 8.061], [8.195, 3.984, 7.018], [4.132, 5.853, 10.795], [8.882, 0.385, 5.446], [7.023, 5.058, 6.662], [9.096, 2.858, 10.947], [2.601, 3.229, 6.182], [4.207, 9.858, 11.94], [6.582, 3.469, 10.784], [2.325, 1.642, 6.282], [2.725, 5.314, 13.041], [7.65, 1.052, 6.292], [4.546, 7.294, 12.979], [9.894, 7.629, 8.797], [5.19, 0.663, 17.871], [5.708, 5.776, 7.25], [1.197, 8.036, 6.522], [10.408, 5.398, 12.329], [0.794, 8.129, 8.119], [0.125, 5.529, 6.967], [5.642, 7.977, 10.705], [8.999, 10.402, 8.547], [2.305, 1.253, 7.886], [6.251, 10.449, 15.288], [0.942, 1.291, 5.54], [7.701, 0.554, 7.844], [5.988, 5.991, 8.838], [3.509, 1.893, 8.792], [6.99, 2.985, 13.478], [8.809, 7.433, 12.488], [5.959, 3.253, 12.292], [0.524, 9.231, 5.669], [8.886, 7.514, 14.094], [5.218, 8.588, 12.165], [9.436, 3.897, 15.2], [8.339, 3.732, 8.615], [9.814, 2.326, 15.373], [3.242, 3.494, 8.802], [4.696, 9.592, 7.358], [5.389, 7.23, 6.588], [7.774, 2.646, 6.239], [4.857, 0.524, 6.657], [4.173, 8.086, 7.266], [8.348, 5.41, 10.714], [3.883, 7.493, 8.76], [3.593, 0.827, 5.673], [8.068, 3.893, 10.228], [5.294, 4.691, 12.822], [9.465, 6.338, 11.467], [1.544, 5.079, 7.627], [6.196, 0.616, 5.759], [0.056, 1.068, 12.166], [4.907, 2.007, 12.251], [10.144, 7.297, 10.346], [0.556, 6.672, 5.901], [9.28, 0.41, 10.018], [2.465, 5.327, 15.707], [10.387, 0.167, 6.026], [2.803, 8.039, 6.405], [2.924, 4.26, 7.397], [9.186, 1.298, 11.346], [10.269, 0.291, 7.637], [5.034, 2.695, 20.24], [8.508, 1.054, 20.746], [6.112, 4.524, 21.73], [2.48, 8.391, 14.763], [1.837, 6.27, 22.707], [5.08, 6.355, 20.122], [8.78, 1.285, 14.664], [1.743, 6.569, 18.81], [8.743, 4.601, 18.621], [1.565, 9.644, 18.788], [2.946, 0.959, 18.937], [8.487, 7.975, 20.691], [9.522, 1.022, 22.485], [8.494, 4.582, 20.719], [0.397, 0.726, 19.274], [6.111, 1.024, 21.737], [8.308, 2.772, 22.831], [3.167, 8.022, 22.668], [7.0, 6.276, 21.112], [3.018, 8.221, 19.121], [2.095, 10.128, 16.808], [1.838, 9.768, 22.71], [4.062, 8.068, 20.846], [7.001, 2.773, 21.112], [3.512, 4.32, 17.053], [8.306, 6.266, 22.827], [10.428, 7.303, 14.725], [10.072, 1.782, 16.867], [0.482, 8.1, 19.501], [7.568, 2.748, 19.185], [9.524, 4.522, 22.472], [4.955, 8.284, 16.93], [6.158, 2.603, 17.709], [3.163, 1.02, 22.658], [0.086, 2.764, 21.768], [6.461, 9.182, 12.97], [7.001, 9.774, 21.115], [10.077, 3.169, 18.988], [2.632, 6.246, 20.802], [8.306, 9.768, 22.838], [0.085, 6.27, 21.771], [0.085, 9.768, 21.78], [6.11, 8.024, 21.739], [0.798, 4.517, 23.545], [4.112, 4.533, 20.724], [4.084, 0.957, 20.846], [6.518, 9.75, 17.138], [1.458, 2.554, 19.051], [3.462, 1.053, 16.962], [7.447, 6.192, 19.087], [9.523, 8.022, 22.48], [9.033, 7.957, 18.632], [3.165, 4.524, 22.657], [2.274, 4.495, 18.862], [2.57, 9.856, 20.867], [7.832, 9.832, 18.987], [10.15, 9.147, 17.282], [0.719, 10.283, 14.397], [5.775, 6.454, 17.771], [5.096, 9.761, 20.262], [0.797, 1.022, 23.554], [9.008, 1.22, 18.59], [7.88, 6.506, 14.756], [5.13, 4.355, 18.413], [4.66, 2.715, 16.298], [1.836, 2.769, 22.705], [0.796, 8.016, 23.552], [8.676, 9.092, 14.523], [3.492, 7.144, 15.887], [2.253, 2.643, 17.159], [7.53, 1.168, 17.189], [2.579, 2.768, 20.801], [0.839, 8.822, 15.625], [3.642, 6.272, 17.817], [0.747, 2.354, 14.411], [5.204, 5.677, 15.983], [1.69, 7.56, 16.974], [7.152, 4.581, 14.894], [10.066, 6.076, 18.312], [0.886, 4.898, 14.081], [7.927, 0.726, 12.171], [7.403, 7.886, 17.321], [7.565, 10.491, 13.914], [7.41, 4.186, 17.091]]}, "structure_after_r2SCAN": {"cell_angstrom": [10.5, 10.5, 29.0], "elements": "O O Si O Si Si Si O O O O Si O O O O O O O Si O Si O Si O Si Si O O Si O Si O O O O O Si O O Si O Si Si O O Si O O O O Si Si O O O Si O Si O O O O O O O O Si O Si Si O O O O O Hf O O Hf Hf Hf O O Hf O O O O O Hf O O Hf Hf Hf Hf O O O O O Hf O Hf O O O Hf O O O O O O O Hf Hf Hf Hf Hf O Hf Hf O O O O O O Hf O O Hf O O O Hf O O Hf O O O Ta O O O O Y O Y O O Ta O", "tags": "101011100100100101101010100100100100001110111010000001001110011101100010112121111111211222211212121111211221211222221111112121111111211112211111111111111111", "positions_angstrom": [[3.474, 1.256, 10.265], [4.858, 1.587, 7.915], [4.97, 6.852, 9.785], [4.294, 5.002, 6.993], [1.147, 1.117, 13.36], [3.884, 0.931, 11.792], [4.24, 5.815, 12.431], [9.667, 4.363, 6.398], [8.791, 8.791, 8.541], [2.666, 1.16, 12.85], [9.619, 6.216, 8.061], [8.195, 3.984, 7.018], [4.188, 5.894, 10.814], [8.882, 0.385, 5.446], [7.023, 5.058, 6.662], [9.209, 2.899, 10.909], [2.601, 3.229, 6.182], [4.297, 9.872, 11.928], [6.669, 3.466, 10.783], [2.325, 1.642, 6.282], [2.881, 5.396, 13.094], [7.65, 1.052, 6.292], [4.726, 7.324, 12.992], [9.894, 7.629, 8.797], [5.427, 0.767, 17.824], [5.708, 5.776, 7.25], [1.197, 8.036, 6.522], [10.524, 5.467, 12.332], [0.794, 8.129, 8.119], [0.125, 5.529, 6.967], [5.706, 8.002, 10.674], [8.999, 10.402, 8.547], [2.305, 1.253, 7.886], [6.349, 10.59, 15.245], [0.942, 1.291, 5.54], [7.701, 0.554, 7.844], [5.988, 5.991, 8.838], [3.509, 1.893, 8.792], [7.072, 2.977, 13.476], [8.888, 7.462, 12.508], [6.049, 3.253, 12.283], [0.524, 9.231, 5.669], [9.011, 7.624, 14.104], [5.339, 8.628, 12.14], [9.573, 3.982, 15.112], [8.339, 3.732, 8.615], [9.96, 2.413, 15.275], [3.242, 3.494, 8.802], [4.696, 9.592, 7.358], [5.389, 7.23, 6.588], [7.774, 2.646, 6.239], [4.857, 0.524, 6.657], [4.173, 8.086, 7.266], [8.412, 5.422, 10.758], [3.883, 7.493, 8.76], [3.593, 0.827, 5.673], [8.141, 3.915, 10.224], [5.428, 4.718, 12.798], [9.537, 6.369, 11.479], [1.544, 5.079, 7.627], [6.196, 0.616, 5.759], [0.168, 1.097, 12.103], [5.001, 2.012, 12.228], [10.176, 7.327, 10.344], [0.556, 6.672, 5.901], [9.336, 0.412, 10.003], [2.611, 5.442, 15.714], [10.387, 0.167, 6.026], [2.803, 8.039, 6.405], [2.924, 4.26, 7.397], [9.289, 1.341, 11.297], [10.269, 0.291, 7.637], [5.313, 2.804, 20.188], [8.794, 1.186, 20.659], [6.397, 4.635, 21.636], [2.672, 8.484, 14.685], [2.122, 6.382, 22.613], [5.362, 6.469, 20.026], [8.927, 1.37, 14.585], [2.004, 6.674, 18.728], [8.991, 4.702, 18.507], [1.83, 9.742, 18.713], [3.201, 1.07, 18.86], [8.766, 8.066, 20.603], [9.808, 1.133, 22.391], [8.791, 4.685, 20.622], [0.656, 0.831, 19.174], [6.396, 1.135, 21.644], [8.594, 2.883, 22.738], [3.452, 8.133, 22.575], [7.285, 6.387, 21.018], [3.289, 8.337, 19.037], [2.333, 10.25, 16.722], [2.123, 9.879, 22.617], [4.337, 8.176, 20.752], [7.286, 2.884, 21.019], [3.736, 4.422, 16.973], [8.592, 6.377, 22.734], [10.571, 7.44, 14.697], [10.264, 1.891, 16.764], [0.743, 8.203, 19.435], [7.816, 2.862, 19.084], [9.809, 4.633, 22.378], [5.187, 8.357, 16.822], [6.403, 2.7, 17.612], [3.448, 1.131, 22.564], [0.371, 2.875, 21.675], [6.571, 9.256, 12.934], [7.286, 9.885, 21.022], [10.328, 3.271, 18.879], [2.914, 6.361, 20.716], [8.591, 9.879, 22.744], [0.37, 6.38, 21.678], [0.37, 9.879, 21.686], [6.395, 8.135, 21.645], [1.083, 4.628, 23.451], [4.398, 4.638, 20.617], [4.36, 1.065, 20.751], [6.736, 9.856, 17.071], [1.713, 2.665, 18.986], [3.708, 1.157, 16.885], [7.7, 6.265, 18.997], [9.808, 8.133, 22.387], [9.294, 8.052, 18.553], [3.45, 4.635, 22.563], [2.507, 4.602, 18.799], [2.844, 9.966, 20.78], [8.073, 9.941, 18.941], [10.382, 9.269, 17.232], [0.839, 10.368, 14.352], [6.016, 6.537, 17.671], [5.372, 9.867, 20.182], [1.082, 1.133, 23.46], [9.271, 1.326, 18.494], [8.05, 6.601, 14.818], [5.341, 4.434, 18.359], [4.896, 2.816, 16.228], [2.122, 2.88, 22.611], [1.081, 8.127, 23.458], [8.753, 9.2, 14.494], [3.71, 7.238, 15.802], [2.485, 2.733, 17.09], [7.762, 1.24, 17.116], [2.86, 2.877, 20.718], [1.055, 8.927, 15.568], [3.888, 6.372, 17.747], [0.876, 2.442, 14.312], [5.389, 5.727, 15.907], [1.928, 7.693, 16.923], [7.303, 4.667, 14.802], [10.315, 6.182, 18.222], [1.025, 5.005, 14.079], [8.012, 0.809, 12.118], [7.627, 8.003, 17.287], [7.658, 10.604, 13.858], [7.607, 4.307, 16.999]]}, "run_times": ["melt and quench of 2 cells with the learned potential PET-MAD, 64 runs (156 atoms): 2,221 to 5,518 s each on 4 vCPUs (AMD EPYC, Intel Xeon).", "r²SCAN relaxation, 127 runs (156 atoms): 96 to 543 s each on 16 vCPUs (AMD EPYC, Intel Xeon).", "HSE06 single point, 4 runs (156 atoms): 345 to 803 s each on 16 vCPUs (AMD EPYC, Intel Xeon)."]}